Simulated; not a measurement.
{"material": "Cu(111) on LaPO₄(001) (monazite structure)", "family": "metal films on oxides and halides", "design": {"metal": "Cu(111)", "substrate": "LaPO4(001)"}, "interface": "Cu(111) on LaPO₄(001) (monazite structure)", "metal_structure": "fcc", "model": "A clean film on a clean face, at 0 K. It is strained to a common cell with at least six of its atoms to a layer, and never to a smaller one or a multiple of that, even where the two lattices match, so it usually meets the face at many different sites. The work of adhesion is the work to part them, or twice the metal's surface energy if that is less. The contact angle follows from it by the Young–Dupré equation.", "method": "r²SCAN+rVV10 with PAW at 450 eV, in the DFT code. The learned potential PET-MAD searched for the face's reconstruction and the film's placing, and DFT relaxed the lowest that it found, with the ceramic's lower half held and the film's outer layers rigid. There is no dipole correction. Each material's crystal and surface energy, and an insulator's band edges, were calculated once beforehand, and aren't among this design's timed runs.", "check_against_measurements": {"summary": "The work of adhesion was compared with published wetting, mostly read at second hand (Harding 1970, Ogino 1973, Li 1992, Gladkikh 2015, and others). Nearly all is of liquid drops, whose works were divided by 0.78, the median ratio of the liquids' measured tensions to the calculated surface energies. On 46 pairs, changes were 0.73 J/m² off, against 0.84 for predicting none, but changes of substrate alone were no better than predicting none, and Fe, Co and Ni on silica came out about 1 J/m² too low. So the least change is supported only for a change of metal. A single contact angle, fitted to all pairs, does better, at 0.60. Pairs that reacted in the laboratory were left out, though some are allowed here, such as Ti on MgO. The angle was not scored, and the height and the barrier are unchecked. Three pairs that were found later, on Y₂O₃ and BaTiO₃, were missed by 0.4 to 0.6 J/m², and leave those figures nearly as they are. Only 16 of the listed crystals were compared, so the rest are unchecked, as are films of Sb, Bi and compounds.", "properties": {"work of adhesion": {"bar": "missed, with an error in a change of 0.73 J/m² where at most 0.45 was allowed, and 73% of signs right where 80% were needed", "least_change_taken_as_resolved": "0.8 J/m²"}}, "failed": {"a work of adhesion's change between two substrates": "an error in a change of 0.68 J/m², against a bar of 0.45 and 0.60 for predicting no change"}}, "work_of_adhesion_J_per_m2": 0.7, "work_to_part_J_per_m2": 0.7, "work_to_part_before_sides_relax_J_per_m2": 0.83, "work_to_part_by_PET_MAD_J_per_m2": 0.42, "given_back_as_sides_relax_J_per_m2": {"film": 0.03, "ceramic": 0.11}, "contact_angle_degrees": 129, "metal_surface_energy_J_per_m2": 1.85, "ceramic_surface_energy_mean_of_both_faces_J_per_m2": 0.88, "first_layer_above_highest_ceramic_atom_angstrom": 1.94, "first_layer_to_nearest_ceramic_atom": {"Cu–O": {"least_angstrom": 2.0, "mean_angstrom": 2.87, "film_atoms": 17, "film_atoms_near_the_least": 3, "near_means_within_angstrom": 0.35}, "Cu–P": {"least_angstrom": 3.13, "mean_angstrom": 3.8, "film_atoms": 17, "film_atoms_near_the_least": 5, "near_means_within_angstrom": 0.35}, "Cu–La": {"least_angstrom": 3.21, "mean_angstrom": 3.84, "film_atoms": 17, "film_atoms_near_the_least": 3, "near_means_within_angstrom": 0.35}}, "in_the_top_angstrom_of_a_cell_of_the_bare_face": "3 O and 1 P", "area_angstrom2": 91.8, "film_principal_strains": [0.0156, -0.032], "angle_as_laid_between_film_shortest_in_plane_bond_and_face_shortest_repeat_degrees": 19.9, "k_mesh": [4, 2, 1], "electron_barrier_with_HSE06_edges_eV": 3.31, "ceramic_HSE06_gap_on_its_mesh_eV": 7.56, "barrier_range_over_the_middle_atoms_eV": 0.27, "barrier_definition": "The bulk's HSE06 conduction edge, lined up on the electrostatic potential at the slab's middle atoms, less the slab's r²SCAN+rVV10 Fermi level. The range is the span of those atoms' line-ups. That span is between single sites of a thin, relaxed slab, and isn't the mean's error. In 173 test designs the innermost atoms alone moved the mean by at most about 0.25 eV.", "bulk_HSE06_and_r2SCAN_edges_seconds_on_16_CPUs": 391, "crystals": ["LaPO₄ is indexed in P21/c, with a = 6.492 Å, b = 7.067 Å, c = 8.277 Å, β = 126.6°, as DFT relaxed it. It started from the Crystallography Open Database's entry 9001647, which PET-MAD relaxed first."], "structure_relaxed_by_PET_MAD": {"cell_angstrom": [[6.492, 0.0, 0.0], [0.0, 14.134, 0.0], [0.0, 0.0, 31.879]], "elements": ["O", "O", "O", "O", "O", "O", "P", "P", "La", "La", "O", "O", "O", "O", "La", "La", "P", "P", "O", "O", "O", "O", "O", "O", "O", "O", "O", "O", "O", "O", "P", "P", "La", "La", "O", "O", "O", "O", "La", "La", "P", "P", "O", "O", "O", "O", "O", "O", "O", "O", "O", "O", "O", "O", "P", "P", "La", "La", "O", "O", "O", "O", "La", "La", "P", "P", "O", "O", "O", "O", "O", "O", "O", "O", "O", "O", "O", "O", "P", "P", "La", "La", "O", "O", "O", "O", "La", "La", "P", "P", "O", "O", "O", "O", "O", "O", "Cu", "Cu", "Cu", "Cu", "Cu", "Cu", "Cu", "Cu", "Cu", "Cu", "Cu", "Cu", "Cu", "Cu", "Cu", "Cu", "Cu", "Cu", "Cu", "Cu", "Cu", "Cu", "Cu", "Cu", "Cu", "Cu", "Cu", "Cu", "Cu", "Cu", "Cu", "Cu", "Cu", "Cu", "Cu", "Cu", "Cu", "Cu", "Cu", "Cu", "Cu", "Cu", "Cu", "Cu", "Cu", "Cu", "Cu", "Cu", "Cu", "Cu", "Cu", "Cu", "Cu", "Cu", "Cu", "Cu", "Cu", "Cu", "Cu", "Cu", "Cu", "Cu", "Cu", "Cu", "Cu", "Cu", "Cu", "Cu"], "positions_angstrom": [[3.746, 4.569, 5.5], [3.746, 11.636, 5.5], [1.658, 5.979, 6.173], [1.658, 13.046, 6.173], [3.62, 1.461, 6.116], [3.62, 8.528, 6.116], [2.609, 4.799, 6.497], [2.609, 11.866, 6.497], [5.77, 4.774, 6.806], [5.77, 11.84, 6.806], [5.627, 0.094, 6.893], [5.627, 7.161, 6.893], [1.604, 3.61, 6.661], [1.604, 10.677, 6.661], [1.486, 1.177, 7.192], [1.486, 8.244, 7.192], [4.615, 1.218, 7.222], [4.615, 8.285, 7.222], [3.401, 5.051, 7.824], [3.401, 12.118, 7.824], [5.539, 2.432, 7.559], [5.539, 9.498, 7.559], [3.793, 0.913, 8.509], [3.793, 7.98, 8.509], [1.144, 6.437, 8.881], [1.144, 13.504, 8.881], [5.785, 4.799, 9.354], [5.785, 11.866, 9.354], [1.174, 2.118, 9.42], [1.174, 9.185, 9.42], [0.167, 5.946, 9.961], [0.167, 13.013, 9.961], [3.365, 5.952, 10.063], [3.365, 13.018, 10.063], [3.105, 3.492, 10.309], [3.105, 10.559, 10.309], [5.66, 7.02, 10.408], [5.66, 14.086, 10.408], [5.351, 2.402, 10.437], [5.351, 9.469, 10.437], [2.076, 2.398, 10.63], [2.076, 9.465, 10.63], [1.07, 5.467, 11.097], [1.07, 12.534, 11.097], [2.903, 1.175, 11.101], [2.903, 8.242, 11.101], [1.098, 2.762, 11.758], [1.098, 9.829, 11.758], [5.137, 4.306, 12.112], [5.137, 11.363, 12.107], [3.297, 5.873, 12.77], [3.29, 12.927, 12.745], [5.13, 1.539, 12.769], [5.154, 8.616, 12.78], [4.161, 4.672, 13.246], [4.163, 11.741, 13.236], [0.885, 4.663, 13.403], [0.888, 11.73, 13.407], [0.556, 0.06, 13.532], [0.575, 7.119, 13.538], [3.149, 3.566, 13.585], [3.16, 10.632, 13.605], [2.839, 1.099, 13.751], [2.858, 8.166, 13.769], [6.046, 1.156, 13.928], [6.058, 8.208, 13.941], [5.066, 5.005, 14.437], [5.073, 12.106, 14.414], [0.407, 2.343, 14.459], [0.425, 9.383, 14.498], [5.095, 0.737, 15.065], [5.087, 7.754, 15.044], [2.505, 6.145, 15.468], [2.504, 13.236, 15.4], [0.674, 4.677, 16.352], [0.72, 11.743, 16.324], [2.657, 1.981, 15.987], [2.717, 8.999, 16.055], [1.608, 5.872, 16.699], [1.64, 12.955, 16.656], [4.805, 5.914, 16.738], [4.817, 12.982, 16.712], [4.526, 3.456, 16.926], [4.622, 10.525, 16.84], [0.626, 7.027, 16.989], [0.641, 14.094, 16.955], [0.289, 2.331, 17.056], [0.387, 9.423, 17.104], [3.516, 2.324, 17.212], [3.638, 9.402, 17.218], [2.564, 5.617, 17.862], [2.62, 12.711, 17.793], [4.379, 1.14, 17.7], [4.554, 8.249, 17.7], [2.427, 2.728, 18.224], [2.616, 9.834, 18.288], [2.077, 2.689, 20.18], [6.268, 1.875, 20.27], [4.01, 0.993, 20.157], [2.428, 5.233, 20.025], [6.618, 4.362, 20.176], [4.385, 3.536, 20.251], [2.793, 7.67, 20.289], [0.497, 6.847, 20.212], [4.745, 5.992, 20.238], [3.155, 10.17, 20.199], [0.836, 9.338, 20.297], [5.092, 8.475, 20.118], [3.566, 12.658, 20.158], [1.237, 11.854, 20.246], [5.486, 10.999, 20.143], [1.647, 14.33, 20.261], [5.866, 13.476, 20.194], [3.468, 2.344, 22.237], [1.183, 1.545, 22.276], [5.37, 0.691, 22.268], [3.814, 4.853, 22.245], [1.562, 4.022, 22.195], [5.754, 3.199, 22.292], [4.22, 7.348, 22.265], [1.924, 6.488, 22.245], [6.13, 5.674, 22.285], [4.593, 9.831, 22.21], [2.305, 9.013, 22.289], [6.498, 8.166, 22.274], [4.974, 12.324, 22.239], [2.695, 11.496, 22.243], [0.39, 10.686, 22.289], [3.087, 13.993, 22.237], [0.782, 13.174, 22.289], [4.869, 2.024, 24.323], [2.578, 1.193, 24.323], [0.286, 0.361, 24.323], [5.251, 4.518, 24.323], [2.959, 3.687, 24.323], [0.668, 2.856, 24.323], [5.633, 7.013, 24.323], [3.341, 6.181, 24.323], [1.05, 5.35, 24.323], [6.015, 9.507, 24.323], [3.723, 8.676, 24.323], [1.432, 7.844, 24.323], [6.396, 12.001, 24.323], [4.105, 11.17, 24.323], [1.814, 10.338, 24.323], [4.487, 13.664, 24.323], [2.196, 12.832, 24.323], [2.068, 2.578, 26.378], [6.269, 1.747, 26.378], [3.978, 0.916, 26.378], [2.45, 5.073, 26.378], [6.651, 4.241, 26.378], [4.36, 3.41, 26.378], [2.832, 7.567, 26.378], [0.541, 6.736, 26.378], [4.742, 5.904, 26.378], [3.214, 10.061, 26.378], [0.923, 9.23, 26.378], [5.124, 8.398, 26.378], [3.596, 12.555, 26.378], [1.304, 11.724, 26.378], [5.505, 10.892, 26.378], [1.686, 14.218, 26.378], [5.887, 13.387, 26.378]]}, "structure_relaxed_by_DFT": {"cell_angstrom": [[6.492, 0.0, 0.0], [0.0, 14.134, 0.0], [0.0, 0.0, 31.879]], "elements": ["O", "O", "O", "O", "O", "O", "P", "P", "La", "La", "O", "O", "O", "O", "La", "La", "P", "P", "O", "O", "O", "O", "O", "O", "O", "O", "O", "O", "O", "O", "P", "P", "La", "La", "O", "O", "O", "O", "La", "La", "P", "P", "O", "O", "O", "O", "O", "O", "O", "O", "O", "O", "O", "O", "P", "P", "La", "La", "O", "O", "O", "O", "La", "La", "P", "P", "O", "O", "O", "O", "O", "O", "O", "O", "O", "O", "O", "O", "P", "P", "La", "La", "O", "O", "O", "O", "La", "La", "P", "P", "O", "O", "O", "O", "O", "O", "Cu", "Cu", "Cu", "Cu", "Cu", "Cu", "Cu", "Cu", "Cu", "Cu", "Cu", "Cu", "Cu", "Cu", "Cu", "Cu", "Cu", "Cu", "Cu", "Cu", "Cu", "Cu", "Cu", "Cu", "Cu", "Cu", "Cu", "Cu", "Cu", "Cu", "Cu", "Cu", "Cu", "Cu", "Cu", "Cu", "Cu", "Cu", "Cu", "Cu", "Cu", "Cu", "Cu", "Cu", "Cu", "Cu", "Cu", "Cu", "Cu", "Cu", "Cu", "Cu", "Cu", "Cu", "Cu", "Cu", "Cu", "Cu", "Cu", "Cu", "Cu", "Cu", "Cu", "Cu", "Cu", "Cu", "Cu", "Cu"], "positions_angstrom": [[3.746, 4.569, 5.5], [3.746, 11.636, 5.5], [1.658, 5.979, 6.173], [1.658, 13.046, 6.173], [3.62, 1.461, 6.116], [3.62, 8.528, 6.116], [2.609, 4.799, 6.497], [2.609, 11.866, 6.497], [5.77, 4.774, 6.806], [5.77, 11.84, 6.806], [5.627, 0.094, 6.893], [5.627, 7.161, 6.893], [1.604, 3.61, 6.661], [1.604, 10.677, 6.661], [1.486, 1.177, 7.192], [1.486, 8.244, 7.192], [4.615, 1.218, 7.222], [4.615, 8.285, 7.222], [3.401, 5.051, 7.824], [3.401, 12.118, 7.824], [5.539, 2.432, 7.559], [5.539, 9.498, 7.559], [3.793, 0.913, 8.509], [3.793, 7.98, 8.509], [1.144, 6.437, 8.881], [1.144, 13.504, 8.881], [5.785, 4.799, 9.354], [5.785, 11.866, 9.354], [1.174, 2.118, 9.42], [1.174, 9.185, 9.42], [0.167, 5.946, 9.961], [0.167, 13.013, 9.961], [3.365, 5.952, 10.063], [3.365, 13.018, 10.063], [3.105, 3.492, 10.309], [3.105, 10.559, 10.309], [5.66, 7.02, 10.408], [5.66, 14.086, 10.408], [5.351, 2.402, 10.437], [5.351, 9.469, 10.437], [2.076, 2.398, 10.63], [2.076, 9.465, 10.63], [1.07, 5.467, 11.097], [1.07, 12.534, 11.097], [2.903, 1.175, 11.101], [2.903, 8.242, 11.101], [1.098, 2.762, 11.758], [1.098, 9.829, 11.758], [5.142, 4.308, 12.083], [5.138, 11.372, 12.079], [3.311, 5.881, 12.739], [3.299, 12.94, 12.72], [5.125, 1.553, 12.73], [5.147, 8.633, 12.738], [4.166, 4.675, 13.218], [4.161, 11.744, 13.21], [0.88, 4.665, 13.402], [0.875, 11.728, 13.404], [0.546, 0.059, 13.494], [0.564, 7.12, 13.491], [3.149, 3.572, 13.552], [3.152, 10.639, 13.563], [2.833, 1.105, 13.735], [2.85, 8.169, 13.751], [6.035, 1.153, 13.891], [6.047, 8.207, 13.899], [5.071, 5.0, 14.413], [5.068, 12.092, 14.396], [0.396, 2.335, 14.435], [0.414, 9.376, 14.468], [5.071, 0.719, 15.011], [5.063, 7.739, 14.985], [2.485, 6.135, 15.397], [2.491, 13.237, 15.353], [0.674, 4.67, 16.327], [0.716, 11.739, 16.278], [2.653, 1.986, 15.956], [2.728, 9.033, 16.006], [1.609, 5.875, 16.648], [1.633, 12.954, 16.613], [4.79, 5.916, 16.695], [4.796, 12.985, 16.674], [4.534, 3.463, 16.878], [4.641, 10.535, 16.842], [0.62, 7.028, 16.922], [0.625, 14.089, 16.911], [0.301, 2.327, 17.051], [0.411, 9.417, 17.098], [3.526, 2.331, 17.17], [3.648, 9.404, 17.181], [2.579, 5.644, 17.801], [2.614, 12.713, 17.748], [4.398, 1.15, 17.647], [4.552, 8.237, 17.636], [2.446, 2.735, 18.194], [2.62, 9.81, 18.254], [2.06, 2.683, 20.159], [6.247, 1.876, 20.257], [3.985, 0.99, 20.163], [2.416, 5.226, 20.052], [6.602, 4.368, 20.172], [4.37, 3.54, 20.223], [2.774, 7.672, 20.268], [0.48, 6.854, 20.187], [4.723, 6.002, 20.23], [3.144, 10.17, 20.178], [0.814, 9.344, 20.284], [5.078, 8.48, 20.137], [3.545, 12.664, 20.16], [1.217, 11.849, 20.202], [5.461, 11.012, 20.148], [1.626, 14.329, 20.234], [5.845, 13.479, 20.182], [3.466, 2.353, 22.221], [1.18, 1.547, 22.257], [5.368, 0.694, 22.257], [3.812, 4.858, 22.235], [1.552, 4.027, 22.188], [5.746, 3.202, 22.279], [4.213, 7.355, 22.249], [1.915, 6.498, 22.232], [6.124, 5.68, 22.268], [4.585, 9.841, 22.204], [2.296, 9.019, 22.27], [6.495, 8.169, 22.268], [4.966, 12.335, 22.238], [2.679, 11.502, 22.219], [0.384, 10.693, 22.275], [3.077, 14.001, 22.229], [0.777, 13.176, 22.265], [4.886, 2.029, 24.303], [2.594, 1.197, 24.303], [0.303, 0.366, 24.303], [5.267, 4.523, 24.303], [2.976, 3.692, 24.303], [0.685, 2.86, 24.303], [5.649, 7.017, 24.303], [3.358, 6.186, 24.303], [1.066, 5.354, 24.303], [6.031, 9.512, 24.303], [3.74, 8.68, 24.303], [1.448, 7.849, 24.303], [6.413, 12.006, 24.303], [4.122, 11.174, 24.303], [1.83, 10.343, 24.303], [4.504, 13.668, 24.303], [2.212, 12.837, 24.303], [2.085, 2.583, 26.359], [6.286, 1.752, 26.359], [3.994, 0.92, 26.359], [2.467, 5.077, 26.359], [6.668, 4.246, 26.359], [4.376, 3.414, 26.359], [2.849, 7.572, 26.359], [0.557, 6.74, 26.359], [4.758, 5.909, 26.359], [3.231, 10.066, 26.359], [0.939, 9.234, 26.359], [5.14, 8.403, 26.359], [3.612, 12.56, 26.359], [1.321, 11.728, 26.359], [5.522, 10.897, 26.359], [1.703, 14.223, 26.359], [5.904, 13.391, 26.359]]}, "run_times": ["search of a film's placings with PET-MAD (164 atoms): 239 s on 16 vCPUs (AMD EPYC).", "r²SCAN+rVV10 relaxation of a slab, 5 runs (68 to 164 atoms): 77 to 553 s each on 16 vCPUs (AMD EPYC, Intel Xeon).", "r²SCAN+rVV10 levels of a slab (164 atoms): 169 s on 16 vCPUs (AMD EPYC)."]}